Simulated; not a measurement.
{"step": "HCHO* → CH2* + O*", "covered_by": "Me-amd*, 4 in the cell, or 2.5 a nm²", "abbreviations": {"Me-amd": "N,N'-dimethylacetamidinate, C4H9N2"}, "face": "Rh(111)", "about": "Part of a network of reactions for the thermal atomic layer deposition of Rh on itself. The slab was cut from the crystal at rev-vdW-DF2's lattice (a = 3.811 Å), and is 6.6 Å thick, with its lowest 50% of atoms held. In rev-vdW-DF2's tests of this slab with Cl, CO and an adatom, a finer k-mesh than the energies' moved an energy of adsorption by up to 0.01 eV (0.6%), a wider cell (where the site was the same) by 0.04 eV (2.1%), and more held layers by 0.06 eV (3.0%), where the percentages are of those energies' mean size. The clean slab has no moment in rev-vdW-DF2, but r²SCAN+rVV10 has a magnetic state that is 3 meV an atom lower, which isn't used.", "method": "Plane-wave PAW DFT in our DFT code. rev-vdW-DF2 made the structures and vibrations, from starts that learned potentials proposed, and r²SCAN+rVV10, optB88-vdW and RPBE are single points on those structures. optB88-vdW is close kin to rev-vdW-DF2, so their agreement shows little. RPBE has no dispersion, so it binds large fragments too weakly, to the slab and to each other. A star marks what is adsorbed. Energies are electronic, with no zero-point energy unless they say so. PET-MAD ran with D3 dispersion. The slab is Rh100, with its lowest 50 atoms held, in a cell of 1.57 nm² by 25 Å, with a dipole correction. Its k-mesh is 2×2 shifted for structures and 3×3 for energies, which are extrapolated from a Gaussian smearing of 0.2 eV. Each energy had a search for lower electronic states. rev-vdW-DF2's also tested for a magnet, and the other methods have spin only where it found one. In a bond or a structure the slab's atoms are marked (s) and the layer's (l), and z is from the slab's highest atom under the layer alone. Atoms count as bonded within 1.22 times the sum of their covalent radii plus 0.1 Å, and hollows of different stacking aren't told apart. Wavenumbers are with the slab held still, so by the reduced mass the stretch of a bond to one of its atoms is too low, by up to about half where that atom is much the lighter. The layer is held still too, so the stretch of a heavy atom's bond to one of its light atoms can be several times too low. The layer's copies are spectators, and whatever the equation names is added to them. Every structure has that same count, which stay whole on the slab but are arranged anew, and its energy is taken against the layer alone, as its own search arranged it, which needn't be the lowest way. What is added can squeeze the spectators into the rest of a small cell, which can cost more than on a wide face at this coverage. Only a metal atom that is added, bare or in a complex, may bond to spectators, and not if one of its ligands is their like. Any other bond to one counts as another species, and so as another step. Whether such a layer would form, or last at a process's temperature, isn't tested here. Each reactant and product is at its lowest found, in a cell of its own with the whole layer.", "the_layer_alone_in_rev-vdW-DF2": {"copies_by_their_bonds": {"N to 1 Rh (×2)": 4}}, "search": "The learned potential PET-MAD began 18 scans and 40 guesses with the bonds half made, tried tops in 112 further arrangements of the spectators, and refined the lowest. DFT tried 3 of its lowest paths, and a lower one may exist. Moves between sites, of the spectators too, are taken to be faster than the step.", "known_errors": ["Against 15 barriers of small molecules on Ru, Rh, Ir and NiAl, derived from measurements (three are those of functionals that match molecular beams, one of them RPBE), the mean absolute error was 0.41 eV (46% of the mean size) in rev-vdW-DF2, 0.50 (55%) in r²SCAN+rVV10, 0.35 (39%) in optB88-vdW and 0.16 (18%) in RPBE. On average rev-vdW-DF2 put the 7 from the gas 0.56 eV (77%) too low, the 5 splittings on the surface 0.29 eV (31%) too low and the 3 recombinations 0.28 eV (22%) too high. In rev-vdW-DF2, 29 differences between them of over 0.2 eV (0.87 on average) were 58% off, and 86% had the right sign. So rev-vdW-DF2 missed our pass mark (0.2 eV and 25%, with differences under 50% off and 85% right in sign). RPBE met it. Trends between faces are barely tested. No measured case had a halogen, a precursor or a large ligand, or was on Mo or a silicide.", "That check is of clean faces. Among spectators only two values were checked, water's binding among O on Ru and CO's barrier to burning among O on Rh (with 0.44 of a layer, against the measured 0.5), and the mean absolute error was 0.18 eV (20% of the mean size) in rev-vdW-DF2, 0.33 (37%) in r²SCAN+rVV10, 0.18 (21%) in optB88-vdW and 0.27 (30%) in RPBE. These are too few for a pass.", "A lower arrangement may exist. A fragment that is no step's reactant has seldom had such a start.", "Of 161 random states and tops on covered faces, a search twice as long from another seed found one lower by over 0.1 eV for 29 (18%), by 1.12 eV at most, and only a higher one for 25. It found one for 1 of the 2 that had none.", "In 14 random cases with no spin in the narrower cells, VASP's r²SCAN+rVV10 gave the saddles' heights over their two ends within 0.008 eV of this program's on average (1.0% of their mean size), and 0.04 eV at worst."], "outcome": "The top is a saddle that was converged on DFT's forces, with a negative curvature along its mode. DFT relaxations from its two sides gave the structures before and after it. Those could stop at 0.05 eV/Å, so either may be a shelf and no true minimum.", "top_above_the_reactants_eV": {"covered": {"rev-vdW-DF2": 1.16, "r²SCAN+rVV10": 1.2, "optB88-vdW": 1.14, "RPBE": 1.19, "range": "0.06 eV, 5% of their mean size (0.06 eV without RPBE)"}, "clean": {"rev-vdW-DF2": 1.1, "r²SCAN+rVV10": 1.14, "optB88-vdW": 1.08, "RPBE": 1.13}}, "top_above_the_free_molecule_eV": {"covered": {"rev-vdW-DF2": -0.05, "r²SCAN+rVV10": -0.28, "optB88-vdW": -0.08, "RPBE": 0.97, "range": "1.25 eV, 362% of their mean size (0.23 eV without RPBE)", "signs": "differ, but only by RPBE's"}, "clean": {"rev-vdW-DF2": -0.03, "r²SCAN+rVV10": -0.25, "optB88-vdW": -0.03, "RPBE": 0.78}}, "top_above_the_products_eV": {"covered": {"rev-vdW-DF2": 1.38, "r²SCAN+rVV10": 1.51, "optB88-vdW": 1.27, "RPBE": 1.25, "range": "0.26 eV, 19% of their mean size (0.24 eV without RPBE)"}, "clean": {"rev-vdW-DF2": 1.43, "r²SCAN+rVV10": 1.58, "optB88-vdW": 1.32, "RPBE": 1.35}}, "reaction_energy_eV": {"covered": {"rev-vdW-DF2": -0.22, "r²SCAN+rVV10": -0.31, "optB88-vdW": -0.12, "RPBE": -0.06, "range": "0.25 eV, 141% of their mean size (0.19 eV without RPBE)", "signs": "agree"}, "clean": {"rev-vdW-DF2": -0.33, "r²SCAN+rVV10": -0.43, "optB88-vdW": -0.24, "RPBE": -0.23}}, "rise_of_the_top_from_the_clean_face_eV": {"rev-vdW-DF2": -0.02, "r²SCAN+rVV10": -0.02, "optB88-vdW": -0.05, "RPBE": 0.19, "range": "0.24 eV, of values near zero (0.03 eV without RPBE)", "signs": "differ, but only by RPBE's"}, "rates": {"about": "By transition-state theory, at kT/h over the highest in free energy of the top and the two sides, with no tunnelling, diffusion or count of equivalent paths. Where two fragments meet, a constant is per site, and is to be multiplied by both coverages. The adsorbate's atoms vibrate harmonically on a rigid slab, with imaginary modes and those under 50 cm⁻¹ raised to that, which understates the entropy of what is loosely bound. They leave out the layer's own vibrations and the entropy of its arrangements.", "°C": [200, 300, 400], "forward": {"rev-vdW-DF2_zero_point_change_to_the_top_eV": -0.07, "rev-vdW-DF2_prefactor_over_the_top_at_300_°C_per_s": "9.8e+12", "log10_rate_constant_per_s": {"rev-vdW-DF2": [1.4, 3.4, 4.9], "r²SCAN+rVV10": [0.9, 3.1, 4.6], "optB88-vdW": [1.5, 3.6, 5.0], "RPBE": [1.0, 3.2, 4.7], "range": [0.6, 0.5, 0.4], "range_without_RPBE": [0.6, 0.5, 0.4]}}, "backward": {"rev-vdW-DF2_zero_point_change_to_the_top_eV": 0.04, "rev-vdW-DF2_prefactor_over_the_top_at_300_°C_per_s": "1.3e+13", "log10_rate_constant_per_s": {"rev-vdW-DF2": [-2.0, 0.7, 2.5], "r²SCAN+rVV10": [-3.5, -0.5, 1.5], "optB88-vdW": [-0.8, 1.7, 3.4], "RPBE": [-0.6, 1.8, 3.5], "range": [2.9, 2.3, 2.0], "range_without_RPBE": [2.7, 2.2, 1.9]}}, "from_the_gas": {"about": "Of an ideal gas that is trapped at every collision, and then either leaves or takes this step, on 15 sites a nm². It assumes a free way to where the path begins, which may be a ready hole in the layer, so the real chance may be orders of magnitude lower.", "collisions_per_site_and_s_at_10_Pa": [15000.0, 13000.0, 12000.0], "log10_chance_per_collision_if_the_way_in_is_free": {"rev-vdW-DF2": [-3.6, -3.6, -3.6], "r²SCAN+rVV10": [-1.3, -1.7, -1.9], "optB88-vdW": [-3.3, -3.3, -3.4], "RPBE": [-14.6, -12.7, -11.3], "range": [13.3, 11.0, 9.4], "range_without_RPBE": [2.3, 1.9, 1.7]}}}, "in_rev-vdW-DF2": {"apart": {"HCHO*": "C to 1 Rh; O to 2 Rh", "CH2*": "C to 3 Rh; H to 1 Rh", "O*": "O to 3 Rh"}, "along_the_path": {"before": {"eV_against_the_top_on_the_structures_mesh": -1.07, "parting_C1–O4_Å": 1.39, "bonded": "C to 1 Rh; O to 2 Rh"}, "top": {"eV_against_the_top_on_the_structures_mesh": 0.0, "parting_C1–O4_Å": 2.07, "bonded": "C to 1 Rh; O to 3 Rh"}, "after": {"eV_against_the_top_on_the_structures_mesh": -1.25, "parting_C1–O4_Å": 2.8, "bonded": "C to 3 Rh; H to 1 Rh; O to 3 Rh"}}, "at_the_top": {"bonds_to_the_slab_Å": {"C1–Rh(s)": [1.92], "O4–Rh(s)": [2.03, 2.03, 2.37]}, "own_bonds_Å": {"C1–H2": 1.1, "C1–H3": 1.1}, "bader_charge_e": -0.78, "bader_charges_e": {"C1": -0.08, "H2": 0.04, "H3": 0.04, "O4": -0.77}, "work_function_eV": {"the_layer_alone": 3.09, "with_it": 3.1}, "wavenumbers_cm-1": "414i 137 187 302 460 579 612 656 904 1300 2942 3036", "to_the_nearest_spectators_Å": ["H2–H(l) 2.24", "H3–H(l) 2.88", "O4–N(l) 3.34"], "structure_Å": "C1 0.00 0.00 1.84; H2 -0.36 0.85 2.44; H3 0.57 -0.75 2.40; O4 1.71 1.06 1.34; Rh(s) -0.70 -0.35 0.09; Rh(s) 1.98 -0.33 -0.12; Rh(s) 0.63 1.98 -0.12; Rh(s) 3.34 1.99 -0.10; H(l) -2.32 0.44 3.43; H(l) -0.45 -3.33 3.18; N(l) 1.84 4.33 2.02"}}, "notes": ["Some of the clean face's values are from a cell of another width."], "doubts": ["The barrier to getting through the layer from the gas has no estimate here, and may be what limits this step."], "run_times": ["a search for a fragment's layers with the learned potential PET-MAD (220 atoms): 6,507 s on 16 vCPUs (AMD EPYC).", "anneals by molecular dynamics, and relaxations with a learned potential, and not DFT (160 atoms): 91 s on one shared H100.", "relaxations with a learned potential, and not DFT (160 atoms): 2 s on one shared H100.", "rev-vdW-DF2 relaxation of a slab in our DFT code, 4 runs (160 atoms): 304 to 665 s each on 16 vCPUs (AMD EPYC).", "rev-vdW-DF2 single point on a slab in our DFT code, with a search for lower electronic states, 3 runs (160 to 164 atoms): 145 to 1,406 s each on 16 vCPUs (AMD EPYC, Intel Xeon).", "a search for a fragment's poses with the learned potential PET-MAD (104 atoms): 152 s on 16 vCPUs (Intel Xeon).", "a search for a step's saddles with the learned potential PET-MAD, 2 runs (104 to 164 atoms): 1,740 to 2,567 s each on 16 vCPUs (AMD EPYC).", "a search for a fragment's poses among spectators with the learned potential PET-MAD (164 atoms): 770 s on 16 vCPUs (AMD EPYC).", "rev-vdW-DF2 search for a saddle and its ends in our DFT code, with the learned potential PET-MAD choosing the steps (164 atoms): 1,783 s on 16 vCPUs (AMD EPYC).", "r²SCAN+rVV10 single point on a slab in our DFT code, with a search for lower electronic states, 2 runs (160 to 164 atoms): 362 to 426 s each on 16 vCPUs (AMD EPYC).", "optB88-vdW single point on a slab in our DFT code, with a search for lower electronic states, 2 runs (160 to 164 atoms): 123 to 176 s each on 16 vCPUs (AMD EPYC, Intel Xeon).", "RPBE single point on a slab in our DFT code, with a search for lower electronic states, 2 runs (160 to 164 atoms): 112 to 175 s each on 16 vCPUs (AMD EPYC).", "rev-vdW-DF2 force constants of an adsorbate by finite differences in our DFT code (164 atoms): 859 s on 16 vCPUs (AMD EPYC)."]}